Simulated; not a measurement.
{"formula": "Mg2AuGe", "space_group": "P4/mmm", "property": "orbital make-up of the electronic states", "method": {"name": "r²SCAN, with Löwdin's projections of the states", "program": "our DFT code", "known_error": "In our tests on 61 crystals, our DFT code and VASP agreed within 0.05 eV on a centre and 1 point on a share nine times in ten, but another choice of orbitals often changes a share by 10 to 60% of itself, and typically moves a centre by 0.1 eV, or by 0.3 for an early metal's d and 0.7 for a metal's p."}, "notes": ["Our DFT code projects the states on free atoms' orbitals, made orthogonal by Löwdin's method, and our own script averages over energy, so counts and shares are approximate.", "A shell's centre is the mean energy of the middle 80% of its filled states, over all its element's atoms, and its marks are the means around their 10% and 90% points. Its count includes its share of the bonds, so a formally empty shell has one too.", "Energies are from the Fermi level, and states are counted down to −12 eV, or −17 for Ge 4s and Ge 4p. A shell may have gaps between its marks, so its centre is a mean and needn't be a level. Weight in a distant band can pull a mark far out, and the centre too.", "Densities of states are of both spins, and are converged to about 5%, except beside narrow peaks and in dips. Those at the Fermi level are averaged over about 0.1 eV, so beside a steep edge they take in its tail.", "These states are calculated without spin–orbit coupling, which would split Au 5d."], "caution": "Some of these results are doubtful; see the notes after them.", "structure": {"cell": {"a": 4.321, "c": 3.837}, "sites": [["Mg", "2e", 0, 0.5, 0.5], ["Au", "1a", 0, 0, 0], ["Ge", "1c", 0.5, 0.5, 0]], "relaxed_in": "r²SCAN", "starting_structure": "a calculated one from the Alexandria database"}, "values": {"filled_shells": {"Au 5d": {"electrons_per_atom": 9.8, "centre_eV": -5.17, "lower_mark_eV": -5.9, "upper_mark_eV": -3.9}, "Ge 4s": {"electrons_per_atom": 1.8, "centre_eV": -8.42, "lower_mark_eV": -10.3, "upper_mark_eV": -2.9}, "Ge 4p": {"electrons_per_atom": 3.8, "centre_eV": -3.06, "lower_mark_eV": -6.2, "upper_mark_eV": -0.6}}, "states_at_the_fermi_level_per_eV_per_atom": 0.31, "mean_states_per_eV_per_atom_in_ranges_from_the_fermi_level": {"−1.5 to 0 eV": 0.33, "−0.3 to 0 eV": 0.32, "0 to 0.3 eV": 0.31, "0 to 1.5 eV": 0.26}, "shares_at_the_fermi_level_percent": {"Ge 4p": 49, "Au 5d": 6, "Ge 4s": 3, "the rest": 42}, "states_at_the_fermi_level_per_eV_per_atom_of_its_element": {"Au 5d": 0.07, "Ge 4s": 0.043, "Ge 4p": 0.62}}, "ground_state": {"method": "r²SCAN", "program": "our DFT code", "energy_above_hull_meV_per_atom": 125, "magnetic_order": "none"}, "notes_on_the_results": {"notes": ["Within 1.5 eV of the Fermi level the density of states, per eV and atom and averaged over about 0.1 eV, is highest (0.35) at −1.30 eV. Within 1.5 eV of the Fermi level it is lowest (0.20) at +1.30 eV.", "The rest of the states lies in shells that aren't named, such as most elements' outer s, or in no orbital, as between the atoms. At the Fermi level it is so large that the named shells are a poor description. Most metals' empty p shells aren't projected on, so their neighbours' counts and shares take in part of that weight.", "The remaining notes are on the crystal's structure and ground state.", "Started from a learned potential's guess instead, DFT relaxes the crystal into another form, with space group P4/mmm and 18.03 Å³ per atom, which is 8 meV per atom lower, and which the energy above the hull doesn't count."]}, "run_times": {"this_property": ["Our DFT code, r²SCAN single point with density of states (4 atoms, 576 k-points, 3,825-point k-mesh for the density of states): 19 s on 4 vCPUs (Intel Xeon)."]}}